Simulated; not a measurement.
{"formula": "Y4SnTe3", "space_group": "I4/mmm", "property": "surface energy and work function", "of": {"face": "(1 0 1)", "terminations": ["YTe, with YTe at 1.40 Å and YSn at 2.75 Å beneath it as cut", "YTe, with YSn at 1.36 Å beneath it as cut"]}, "method": {"name": "r²SCAN+rVV10 on a slab", "program": "dft", "known_error": "In our r²SCAN tests, work functions were 0.2 eV too low on average and up to 0.7 (37 faces of 16 crystals), and five elements' mean surface energies within 21% of measurement; compounds' are untested."}, "notes": ["The surface stress is rough: in our test on one face of a metal, it went from 0.8 to 1.9 N/m with the mesh and the thickness.", "The cut breaks 11.8 Y–Te (3.08 to 3.19 Å) and 2.4 Y–Sn (3.08 Å) bonds per nm², for the two new faces together.", "The slab's two sides differ, so its energy and stress are their means, and any pair of numbers is in the order of the terminations.", "The slab is bare and stoichiometric. A learned potential (PET-OMat) chose its cut and starting positions, from which r²SCAN+rVV10 relaxed it, with its middle held. A reconstruction may have been missed, and no other thickness was tried.", "The values leave out spin–orbit coupling."], "structure": {"cell": {"a": 6.15, "c": 12.377}, "sites": [["Y", "4c", 0, 0.5, 0], ["Y", "4e", 0, 0, 0.2422], ["Sn", "2a", 0, 0, 0], ["Te", "2b", 0, 0, 0.5], ["Te", "4d", 0, 0.5, 0.25]], "relaxed_in": "r²SCAN+rVV10", "starting_structure": "a calculated one from the Alexandria database", "slab": {"atoms": 24, "thickness_A": 16.5, "surface_cell": {"a": 6.15, "b": 7.56, "gamma": 114.0}}}, "values": {"mean_surface_energy_J_per_m2": 0.88, "work_function_eV": [2.82, 3.11], "mean_tensile_surface_stress_averaged_over_directions_N_per_m": 0.9, "outer_atoms_move_out_from_slab_middle_A": [{"Te": 0.16, "Y": -0.33}, {"Y": -0.23, "Te": 0.16}]}, "ground_state": {"method": "r²SCAN+rVV10", "program": "dft", "energy_above_hull_meV_per_atom": 0, "magnetic_order": "none"}, "notes_on_the_results": {"notes": ["Another cut of this face gives 0.88 J/m²."]}, "run_times": {"this_property": ["The learned potential PET-OMat, first guess at the structure, which DFT may not use (8 atoms): 11 s on 4 vCPUs (AMD EPYC).", "The learned potential PET-OMat, screening and relaxations of candidate slabs, 3 runs (at most 112 atoms): from 28 s (1 face) to 63 s (12 faces) on 16 vCPUs (Intel Xeon), summing to 2.2 min.", "r²SCAN+rVV10 relaxation in a fixed cell, 4 runs (cell with vacuum, 4 steps): from 42 s (24 atoms, 36 k-points) to 76 s (48 atoms, 18 k-points) on 16 vCPUs (Intel Xeon), summing to 3.7 min.", "r²SCAN+rVV10 single point, 8 runs: from 23 s (8 atoms, 972 k-points) to 94 s (48 atoms, 36 k-points, cell with vacuum) on 16 vCPUs (Intel Xeon), summing to 6.9 min.", "Together these used 3.4 vCPU-hours.", "These runs were for 4 cuts of its faces together."]}}